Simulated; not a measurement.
{"formula": "SrCdBiI", "space_group": "R-3m", "property": "Bader charges", "method": {"name": "r²SCAN+rVV10, with Bader's analysis of the density", "program": "our DFT code", "known_error": "In our tests on over 100 crystals, our DFT code's and VASP's mean charges of an element differed by 0.01 e in the median, and by about 0.3 e at most, in perchlorates, where our DFT code's match a calculation with all the electrons."}, "notes": ["A Bader charge is not an oxidation state: in a salt it's usually smaller, and in an alloy it also counts how the atoms share the space.", "Our own script averages the atoms' charges, and gives any maximum of the density on a bond between two like atoms of a non-metal or metalloid to those atoms.", "The values leave out spin–orbit coupling.", "The remaining notes are on the crystal's structure and ground state.", "Without spin–orbit coupling, the gap in r²SCAN+rVV10 of a compound of Pb, Bi or Po can be far wider than the real one, as it is in PbTe and Bi₂Te₃.", "With spin–orbit coupling a gap in r²SCAN+rVV10 is usually too narrow, so it needn't be nearer the real one than the gap without."], "values": {"mean_charges_e": {"Sr": 1.48, "Cd": 0.31, "Bi": -1.01, "I": -0.78}, "mean_basin_volumes_Å3": {"Sr": 21.1, "Cd": 25.5, "Bi": 43.8, "I": 56.5}}, "structure": {"cell": {"a": 4.809, "c": 44.414}, "sites": [["Sr", "6c", 0, 0, 0.09], ["Cd", "6c", 0, 0, 0.3107], ["Bi", "6c", 0, 0, 0.3788], ["I", "6c", 0, 0, 0.2038]], "relaxed_in": "r²SCAN+rVV10", "starting_structure": "a calculated one from the Alexandria database"}, "ground_state": {"method": "r²SCAN+rVV10", "program": "our DFT code", "energy_above_hull_meV_per_atom": 13, "magnetic_order": "none"}, "run_times": {"this_property": ["Our DFT code, r²SCAN+rVV10 single point with Bader charges (8 atoms, 128 k-points): 32 s on 4 vCPUs (Intel Xeon)."]}}